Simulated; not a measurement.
{"material": "amorphous Mg₀.₈B₀.₂O₁.₁ on GaN", "family": "amorphous insulators on GaN and silicon carbide", "design": {"channel": "GaN", "host": "Mg", "guest": "B", "share": 0.2, "nitrogen": 0}, "what": "one periodic stack of amorphous Mg₀.₈B₀.₂O₁.₁ and GaN(0001), with two interfaces", "formula": "Ga120Mg56B14H18N120O86", "method": "Quenched from the melt with the learned potential PET-MAD, and partly relaxed in r²SCAN with the channel's inner planes held. The barriers use this stack's line-up, HSE06 edges for the channel, and dielectric-dependent PBE0 edges for the vibrating glass. The channel is two mirrored halves, whose backs are capped with hydrogen and face each other across a gap.", "check_against_measurements": {"summary": "Barriers for holes were compared with 18 photoemission values from three groups, mostly of simple oxides on GaN. A change of insulator within one group's values was 0.63 eV off, against 1.03 eV for predicting no change, but among the metal oxides alone it was hardly better than predicting no change. Barriers for electrons failed the same check (1.6 eV off, no better than no change), and oxynitrides, the interface's own dipole and the other properties are unchecked.", "properties": {"barrier for holes": {"bar": "missed, with an error in a change of 0.63 eV, where 0.5 was allowed and predicting no change gives 1.03", "least_change_taken_as_resolved": "0.65 eV"}}, "failed": {"barrier for electrons": "an error in a change of 1.63 eV, against a bar of 0.50 and 1.60 for predicting no change"}}, "known_limit": "Against 12 measured cases on GaN and SiC, ten of this method's conduction edges were within about 0.8 eV, as often high as low. MgO's was about 3 eV too low, and that of an oxide of Al and Ti 1.5 eV too high. So a change in the barrier for electrons between insulators was no better than predicting none.", "caveats": ["By our own rule, a cell is partly crystallised if its cations' strongest Bragg peak is over half a perfect crystal's. Glassy ones have 0.15 to 0.4 of it, and some lie between.", "The hybrid's gaps of these glasses can miss those of real films by about 2 eV either way. Silica's is 9.9 eV against a measured 8.9 (Afanas'ev and Stesmans, 2000), and MgO's barriers on GaN are 2.3 eV for holes and 0.1 for electrons, against a measured 1.2 and 2.8 (Supardan and colleagues, 2019)."], "why_null": "On GaN, this method put the conduction edge about 3 eV too low for MgO, and 1.5 eV too high for an oxide of Al and Ti, so it gives no barrier for electrons for insulators like those.", "against_photoemission": "This very pair wasn't compared. In the check's MgO on GaN, the insulator's conduction edge over the channel's valence edge is 2.91 eV below one group's measured value, and the barrier for holes is 1.12 eV above one group's measured value. This design may miss by another amount.", "quench_ps": 13.8, "partly_crystallised": false, "strongest_bragg_peak_of_the_cations": 0.295, "barriers_ev": {"electrons": null, "holes": 1.556}, "r2scan_gap_at_one_k_point_ev": 2.291, "largest_force_left_ev_angstrom": 0.035, "structure_from_learned_potential": {"lattice_angstrom": [[9.567, 5.524, 0.0], [-9.567, 5.524, 0.0], [0.0, 0.0, 47.785]], "sites_fractional": [["Ga", 0.0053, 0.4983, 0.5865], ["Ga", 0.1717, 0.8334, 0.5887], ["Ga", 0.0061, 0.9995, 0.5869], ["Ga", 0.1741, 0.3341, 0.583], ["Ga", 0.3374, 0.6681, 0.5886], ["Ga", 0.3416, 0.1666, 0.5894], ["Ga", 0.4954, 0.4951, 0.5858], ["Ga", 0.6721, 0.8309, 0.5881], ["Ga", 0.5033, 0.9995, 0.5884], ["Ga", 0.6681, 0.3344, 0.5868], ["Ga", 0.839, 0.6646, 0.5879], ["Ga", 0.8305, 0.1637, 0.5841], ["N", 0.171, 0.6676, 0.5742], ["N", 0.3366, 0.9985, 0.5743], ["N", 0.1732, 0.1644, 0.5737], ["N", 0.3361, 0.5041, 0.5723], ["N", 0.5058, 0.8333, 0.5746], ["N", 0.501, 0.3327, 0.5735], ["N", 0.6684, 0.6616, 0.575], ["N", 0.8375, 0.9971, 0.5736], ["N", 0.665, 0.1666, 0.5729], ["N", 0.8377, 0.4993, 0.5737], ["N", 0.0037, 0.8322, 0.5743], ["N", 0.0032, 0.3305, 0.5729], ["Ga", 0.1678, 0.6674, 0.5333], ["Ga", 0.3338, 0.9998, 0.5335], ["Ga", 0.1679, 0.1653, 0.5327], ["Ga", 0.3343, 0.5019, 0.532], ["Ga", 0.5007, 0.8335, 0.5335], ["Ga", 0.4996, 0.3325, 0.5328], ["Ga", 0.6672, 0.6662, 0.5333], ["Ga", 0.8338, 0.9989, 0.5327], ["Ga", 0.6653, 0.1663, 0.5325], ["Ga", 0.8337, 0.4999, 0.5329], ["Ga", 0.0008, 0.8329, 0.5332], ["Ga", 0.0002, 0.3334, 0.5321], ["N", 0.0, 0.5, 0.5194], ["N", 0.1667, 0.8333, 0.5194], ["N", 0.0, 0.0, 0.5194], ["N", 0.1667, 0.3333, 0.5194], ["N", 0.3333, 0.6667, 0.5194], ["N", 0.3333, 0.1667, 0.5194], ["N", 0.5, 0.5, 0.5194], ["N", 0.6667, 0.8333, 0.5194], ["N", 0.5, 0.0, 0.5194], ["N", 0.6667, 0.3333, 0.5194], ["N", 0.8333, 0.6667, 0.5194], ["N", 0.8333, 0.1667, 0.5194], ["Ga", 0.0, 0.5, 0.4785], ["Ga", 0.1667, 0.8333, 0.4785], ["Ga", 0.0, 0.0, 0.4785], ["Ga", 0.1667, 0.3333, 0.4785], ["Ga", 0.3333, 0.6667, 0.4785], ["Ga", 0.3333, 0.1667, 0.4785], ["Ga", 0.5, 0.5, 0.4785], ["Ga", 0.6667, 0.8333, 0.4785], ["Ga", 0.5, 0.0, 0.4785], ["Ga", 0.6667, 0.3333, 0.4785], ["Ga", 0.8333, 0.6667, 0.4785], ["Ga", 0.8333, 0.1667, 0.4785], ["N", 0.1667, 0.6667, 0.4651], ["N", 0.3333, 1.0, 0.4651], ["N", 0.1667, 0.1667, 0.4651], ["N", 0.3333, 0.5, 0.4651], ["N", 0.5, 0.8333, 0.4651], ["N", 0.5, 0.3333, 0.4651], ["N", 0.6667, 0.6667, 0.4651], ["N", 0.8333, 1.0, 0.4651], ["N", 0.6667, 0.1667, 0.4651], ["N", 0.8333, 0.5, 0.4651], ["N", 0.0, 0.8333, 0.4651], ["N", 1.0, 0.3333, 0.4651], ["Ga", 0.1667, 0.6667, 0.4241], ["Ga", 0.3333, 1.0, 0.4241], ["Ga", 0.1667, 0.1667, 0.4241], ["Ga", 0.3333, 0.5, 0.4241], ["Ga", 0.5, 0.8333, 0.4241], ["Ga", 0.5, 0.3333, 0.4241], ["Ga", 0.6667, 0.6667, 0.4241], ["Ga", 0.8333, 1.0, 0.4241], ["Ga", 0.6667, 0.1667, 0.4241], ["Ga", 0.8333, 0.5, 0.4241], ["Ga", 0.0, 0.8333, 0.4241], ["Ga", 1.0, 0.3333, 0.4241], ["N", 0.0, 0.5, 0.4107], ["N", 0.1667, 0.8333, 0.4107], ["N", 0.0, 0.0, 0.4107], ["N", 0.1667, 0.3333, 0.4107], ["N", 0.3333, 0.6667, 0.4107], ["N", 0.3333, 0.1667, 0.4107], ["N", 0.5, 0.5, 0.4107], ["N", 0.6667, 0.8333, 0.4107], ["N", 0.5, 0.0, 0.4107], ["N", 0.6667, 0.3333, 0.4107], ["N", 0.8333, 0.6667, 0.4107], ["N", 0.8333, 0.1667, 0.4107], ["Ga", 0.0, 0.5, 0.3698], ["Ga", 0.1667, 0.8333, 0.3698], ["Ga", 0.0, 0.0, 0.3698], ["Ga", 0.1667, 0.3333, 0.3698], ["Ga", 0.3333, 0.6667, 0.3698], ["Ga", 0.3333, 0.1667, 0.3698], ["Ga", 0.5, 0.5, 0.3698], ["Ga", 0.6667, 0.8333, 0.3698], ["Ga", 0.5, 0.0, 0.3698], ["Ga", 0.6667, 0.3333, 0.3698], ["Ga", 0.8333, 0.6667, 0.3698], ["Ga", 0.8333, 0.1667, 0.3698], ["N", 0.1667, 0.6667, 0.3564], ["N", 0.3333, 1.0, 0.3564], ["N", 0.1667, 0.1667, 0.3564], ["N", 0.3333, 0.5, 0.3564], ["N", 0.5, 0.8333, 0.3564], ["N", 0.5, 0.3333, 0.3564], ["N", 0.6667, 0.6667, 0.3564], ["N", 0.8333, 1.0, 0.3564], ["N", 0.6667, 0.1667, 0.3564], ["N", 0.8333, 0.5, 0.3564], ["N", 0.0, 0.8333, 0.3564], ["N", 1.0, 0.3333, 0.3564], ["H", 0.3333, 1.0, 0.335], ["H", 0.1667, 0.1667, 0.335], ["H", 0.3333, 0.5, 0.335], ["H", 0.5, 0.8333, 0.335], ["H", 0.6667, 0.6667, 0.335], ["H", 0.6667, 0.1667, 0.335], ["H", 0.8333, 0.5, 0.335], ["H", 0.0, 0.8333, 0.335], ["H", 1.0, 0.3333, 0.335], ["Ga", 0.9999, 0.5005, 0.9994], ["Ga", 0.1675, 0.836, 0.9982], ["Ga", 0.0071, 0.0061, 0.9997], ["Ga", 0.1695, 0.3383, 0.0002], ["Ga", 0.3416, 0.6709, 0.9982], ["Ga", 0.3358, 0.1672, 0.9986], ["Ga", 0.4998, 0.5, 0.0021], ["Ga", 0.6735, 0.8343, 0.0025], ["Ga", 0.5038, 0.0041, 0.9992], ["Ga", 0.6668, 0.3405, 0.0031], ["Ga", 0.8346, 0.6722, 0.0006], ["Ga", 0.8331, 0.1691, 0.0013], ["N", 0.1705, 0.6683, 0.0117], ["N", 0.3352, 0.0014, 0.0126], ["N", 0.1731, 0.1725, 0.0134], ["N", 0.3371, 0.5057, 0.0138], ["N", 0.5061, 0.8377, 0.0131], ["N", 0.497, 0.3323, 0.0145], ["N", 0.6662, 0.6649, 0.0147], ["N", 0.8382, 0.0041, 0.0138], ["N", 0.6684, 0.1731, 0.0137], ["N", 0.8369, 0.5062, 0.0135], ["N", 0.0021, 0.836, 0.0134], ["N", 0.0007, 0.3356, 0.0135], ["Ga", 0.1677, 0.6673, 0.0533], ["Ga", 0.3334, 0.0002, 0.0537], ["Ga", 0.168, 0.1675, 0.054], ["Ga", 0.3336, 0.5012, 0.0544], ["Ga", 0.5001, 0.8336, 0.0541], ["Ga", 0.4984, 0.3323, 0.055], ["Ga", 0.6667, 0.6662, 0.0552], ["Ga", 0.8348, 0.0008, 0.0546], ["Ga", 0.6666, 0.1668, 0.0546], ["Ga", 0.8348, 0.5015, 0.0546], ["Ga", 0.0009, 0.834, 0.0541], ["Ga", 0.0005, 0.334, 0.0543], ["N", 0.0, 0.5, 0.0677], ["N", 0.1667, 0.8333, 0.0677], ["N", 0.0, 0.0, 0.0677], ["N", 0.1667, 0.3333, 0.0677], ["N", 0.3333, 0.6667, 0.0677], ["N", 0.3333, 0.1667, 0.0677], ["N", 0.5, 0.5, 0.0677], ["N", 0.6667, 0.8333, 0.0677], ["N", 0.5, 0.0, 0.0677], ["N", 0.6667, 0.3333, 0.0677], ["N", 0.8333, 0.6667, 0.0677], ["N", 0.8333, 0.1667, 0.0677], ["Ga", 0.0, 0.5, 0.1087], ["Ga", 0.1667, 0.8333, 0.1087], ["Ga", 0.0, 0.0, 0.1087], ["Ga", 0.1667, 0.3333, 0.1087], ["Ga", 0.3333, 0.6667, 0.1087], ["Ga", 0.3333, 0.1667, 0.1087], ["Ga", 0.5, 0.5, 0.1087], ["Ga", 0.6667, 0.8333, 0.1087], ["Ga", 0.5, 0.0, 0.1087], ["Ga", 0.6667, 0.3333, 0.1087], ["Ga", 0.8333, 0.6667, 0.1087], ["Ga", 0.8333, 0.1667, 0.1087], ["N", 0.1667, 0.6667, 0.1221], ["N", 0.3333, 1.0, 0.1221], ["N", 0.1667, 0.1667, 0.1221], ["N", 0.3333, 0.5, 0.1221], ["N", 0.5, 0.8333, 0.1221], ["N", 0.5, 0.3333, 0.1221], ["N", 0.6667, 0.6667, 0.1221], ["N", 0.8333, 1.0, 0.1221], ["N", 0.6667, 0.1667, 0.1221], ["N", 0.8333, 0.5, 0.1221], ["N", 0.0, 0.8333, 0.1221], ["N", 1.0, 0.3333, 0.1221], ["Ga", 0.1667, 0.6667, 0.1631], ["Ga", 0.3333, 1.0, 0.1631], ["Ga", 0.1667, 0.1667, 0.1631], ["Ga", 0.3333, 0.5, 0.1631], ["Ga", 0.5, 0.8333, 0.1631], ["Ga", 0.5, 0.3333, 0.1631], ["Ga", 0.6667, 0.6667, 0.1631], ["Ga", 0.8333, 1.0, 0.1631], ["Ga", 0.6667, 0.1667, 0.1631], ["Ga", 0.8333, 0.5, 0.1631], ["Ga", 0.0, 0.8333, 0.1631], ["Ga", 1.0, 0.3333, 0.1631], ["N", 0.0, 0.5, 0.1764], ["N", 0.1667, 0.8333, 0.1764], ["N", 0.0, 0.0, 0.1764], ["N", 0.1667, 0.3333, 0.1764], ["N", 0.3333, 0.6667, 0.1764], ["N", 0.3333, 0.1667, 0.1764], ["N", 0.5, 0.5, 0.1764], ["N", 0.6667, 0.8333, 0.1764], ["N", 0.5, 0.0, 0.1764], ["N", 0.6667, 0.3333, 0.1764], ["N", 0.8333, 0.6667, 0.1764], ["N", 0.8333, 0.1667, 0.1764], ["Ga", 0.0, 0.5, 0.2174], ["Ga", 0.1667, 0.8333, 0.2174], ["Ga", 0.0, 0.0, 0.2174], ["Ga", 0.1667, 0.3333, 0.2174], ["Ga", 0.3333, 0.6667, 0.2174], ["Ga", 0.3333, 0.1667, 0.2174], ["Ga", 0.5, 0.5, 0.2174], ["Ga", 0.6667, 0.8333, 0.2174], ["Ga", 0.5, 0.0, 0.2174], ["Ga", 0.6667, 0.3333, 0.2174], ["Ga", 0.8333, 0.6667, 0.2174], ["Ga", 0.8333, 0.1667, 0.2174], ["N", 0.1667, 0.6667, 0.2308], ["N", 0.3333, 1.0, 0.2308], ["N", 0.1667, 0.1667, 0.2308], ["N", 0.3333, 0.5, 0.2308], ["N", 0.5, 0.8333, 0.2308], ["N", 0.5, 0.3333, 0.2308], ["N", 0.6667, 0.6667, 0.2308], ["N", 0.8333, 1.0, 0.2308], ["N", 0.6667, 0.1667, 0.2308], ["N", 0.8333, 0.5, 0.2308], ["N", 0.0, 0.8333, 0.2308], ["N", 1.0, 0.3333, 0.2308], ["H", 0.3333, 1.0, 0.2521], ["H", 0.1667, 0.1667, 0.2521], ["H", 0.3333, 0.5, 0.2521], ["H", 0.5, 0.8333, 0.2521], ["H", 0.6667, 0.6667, 0.2521], ["H", 0.6667, 0.1667, 0.2521], ["H", 0.8333, 0.5, 0.2521], ["H", 0.0, 0.8333, 0.2521], ["H", 1.0, 0.3333, 0.2521], ["Mg", 0.3053, 0.0859, 0.8797], ["O", 0.8834, 0.3762, 0.8243], ["O", 0.7341, 0.088, 0.8184], ["Mg", 0.3439, 0.8275, 0.6499], ["Mg", 0.4061, 0.6179, 0.7423], ["B", 0.7872, 0.3785, 0.6884], ["O", 0.2023, 0.0271, 0.6846], ["O", 0.7392, 0.2554, 0.9274], ["O", 0.042, 0.1835, 0.7017], ["O", 0.7134, 0.0297, 0.9233], ["O", 0.6575, 0.3806, 0.9646], ["O", 0.4523, 0.4739, 0.6249], ["Mg", 0.8569, 0.9773, 0.84], ["Mg", 0.274, 0.3815, 0.7042], ["O", 0.8328, 0.5841, 0.9057], ["Mg", 0.3733, 0.0014, 0.8082], ["Mg", 0.5058, 0.5954, 0.8139], ["O", 0.8378, 0.168, 0.9624], ["Mg", 0.3988, 0.3724, 0.7701], ["O", 0.0286, 0.6751, 0.7282], ["O", 0.8531, 0.6688, 0.6272], ["Mg", 0.6114, 0.8982, 0.8024], ["Mg", 0.7561, 0.674, 0.8418], ["O", 0.3264, 0.8176, 0.8637], ["Mg", 0.1803, 0.6458, 0.7111], ["Mg", 0.1746, 0.9996, 0.9423], ["O", 0.3044, 0.4402, 0.6638], ["O", 0.3611, 0.6923, 0.9594], ["O", 0.6752, 0.5252, 0.7106], ["Mg", 0.0645, 0.8719, 0.8161], ["O", 0.6972, 0.8255, 0.9633], ["O", 0.6004, 0.4362, 0.922], ["O", 0.5439, 0.8419, 0.6724], ["O", 0.1887, 0.3663, 0.9628], ["O", 0.3525, 0.759, 0.7326], ["Mg", 0.6856, 0.4043, 0.7396], ["B", 0.2211, 0.8457, 0.8597], ["O", 0.1662, 0.8353, 0.9598], ["O", 0.5336, 0.0181, 0.9617], ["O", 0.192, 0.3335, 0.6226], ["O", 0.1485, 0.5195, 0.8476], ["O", 0.433, 0.8756, 0.7945], ["Mg", 0.0214, 0.8048, 0.7559], ["Mg", 0.6948, 0.5076, 0.6468], ["Mg", 0.2453, 0.0864, 0.7563], ["O", 0.9839, 0.2118, 0.9161], ["Mg", 0.8251, 0.149, 0.8898], ["B", 0.5893, 0.4388, 0.951], ["O", 0.5117, 0.9981, 0.6271], ["O", 0.5061, 0.7678, 0.9065], ["Mg", 0.4272, 0.4334, 0.8742], ["Mg", 0.9951, 0.3093, 0.8391], ["O", 0.6567, 0.0668, 0.8652], ["Mg", 0.7673, 0.527, 0.7951], ["O", 0.6169, 0.6085, 0.671], ["O", 0.8236, 0.3883, 0.7156], ["O", 0.1128, 0.5843, 0.782], ["O", 0.0972, 0.7634, 0.8736], ["O", 0.99, 0.2494, 0.7743], ["Mg", 0.8588, 0.8345, 0.6441], ["Mg", 0.7201, 0.8631, 0.6907], ["O", 0.0361, 0.9895, 0.7469], ["O", 0.1753, 0.6636, 0.6711], ["Mg", 0.1158, 0.1998, 0.8921], ["O", 0.8249, 0.1597, 0.6223], ["Mg", 0.0209, 0.5669, 0.8188], ["O", 0.2628, 0.2728, 0.7408], ["O", 0.612, 0.4918, 0.8223], ["O", 0.6957, 0.2577, 0.6747], ["Mg", 0.5476, 0.8616, 0.9444], ["B", 0.244, 0.4798, 0.8392], ["O", 0.3541, 0.2036, 0.7948], ["Mg", 0.5048, 0.6729, 0.6486], ["O", 0.8438, 0.8388, 0.8672], ["O", 0.2357, 0.9534, 0.8422], ["Mg", 0.9699, 0.8242, 0.8935], ["O", 0.0175, 0.0092, 0.6271], ["O", 0.6875, 0.8273, 0.6271], ["O", 0.1639, 0.4658, 0.7292], ["O", 0.3064, 0.3878, 0.9069], ["O", 0.9933, 0.5007, 0.9603], ["Mg", 0.51, 0.1493, 0.938], ["O", 0.7931, 0.3957, 0.7707], ["Mg", 0.6783, 0.7744, 0.8921], ["B", 0.7517, 0.15, 0.9394], ["B", 0.6855, 0.8683, 0.749], ["O", 0.0078, 0.4883, 0.6249], ["Mg", 0.0779, 0.2633, 0.7389], ["B", 0.6845, 0.6362, 0.759], ["O", 0.8192, 0.8251, 0.9235], ["O", 0.8428, 0.0571, 0.6725], ["O", 0.6626, 0.9141, 0.7246], ["Mg", 0.0228, 0.6518, 0.6453], ["Mg", 0.3134, 0.3206, 0.9443], ["O", 0.626, 0.7188, 0.7513], ["O", 0.7488, 0.9481, 0.7713], ["O", 0.1325, 0.0301, 0.9026], ["O", 0.9908, 0.3025, 0.6662], ["Mg", 0.4864, 0.9058, 0.7073], ["O", 0.1866, 0.8973, 0.7818], ["Mg", 0.2746, 0.7755, 0.7702], ["O", 0.8078, 0.6796, 0.962], ["O", 0.9203, 0.6747, 0.8194], ["O", 0.6658, 0.7807, 0.8234], ["O", 0.027, 0.0172, 0.9621], ["Mg", 0.5191, 0.1616, 0.6473], ["O", 0.8848, 0.8285, 0.6864], ["O", 0.3559, 0.1607, 0.6276], ["Mg", 0.1897, 0.009, 0.6436], ["O", 0.3465, 0.248, 0.8555], ["O", 0.4192, 0.0499, 0.9046], ["Mg", 0.4899, 0.9349, 0.8878], ["Mg", 0.1744, 0.674, 0.9478], ["B", 0.5809, 0.5543, 0.6981], ["O", 0.9665, 0.1579, 0.8621], ["O", 0.3479, 0.1709, 0.9586], ["Mg", 0.8375, 0.3269, 0.6418], ["B", 0.3204, 0.4091, 0.637], ["Mg", 0.0535, 0.3768, 0.9388], ["Mg", 0.3518, 0.5833, 0.9226], ["O", 0.849, 0.5047, 0.6715], ["B", 0.9516, 0.184, 0.682], ["O", 0.1727, 0.8343, 0.6278], ["Mg", 0.9998, 0.1762, 0.6355], ["B", 0.6485, 0.1048, 0.838], ["B", 0.7773, 0.7737, 0.9501], ["O", 0.4994, 0.4765, 0.9621], ["Mg", 0.6736, 0.9901, 0.6439], ["O", 0.3405, 0.6628, 0.6271], ["O", 0.1818, 0.361, 0.8218], ["Mg", 0.826, 0.4603, 0.9378], ["O", 0.5535, 0.1439, 0.8291], ["O", 0.5998, 0.4941, 0.7638], ["Mg", 0.8777, 0.6505, 0.7019], ["O", 0.0207, 0.0243, 0.8137], ["O", 0.4634, 0.5359, 0.7112], ["O", 0.3997, 0.995, 0.6801], ["Mg", 0.9488, 0.0451, 0.7776], ["O", 0.8216, 0.689, 0.764], ["B", 0.6961, 0.5369, 0.9024], ["Mg", 0.1636, 0.5027, 0.6504], ["Mg", 0.8207, 0.2583, 0.7918], ["Mg", 0.1778, 0.6373, 0.8802], ["Mg", 0.5007, 0.2897, 0.827], ["Mg", 0.2072, 0.1904, 0.8234], ["Mg", 0.9743, 0.4925, 0.7488], ["B", 0.3136, 0.0228, 0.6977], ["O", 0.632, 0.5734, 0.882], ["Mg", 0.1687, 0.4422, 0.7832], ["O", 0.6691, 0.3405, 0.6254], ["O", 0.374, 0.53, 0.7806], ["O", 0.3782, 0.5394, 0.8473], ["O", 0.1656, 0.5594, 0.9158], ["Mg", 0.8966, 0.0397, 0.9394], ["O", 0.3389, 0.0415, 0.7255], ["Mg", 0.0381, 0.9988, 0.7057]]}, "structure_after_r2scan": {"lattice_angstrom": [[9.567, 5.524, 0.0], [-9.567, 5.524, 0.0], [0.0, 0.0, 47.785]], "sites_fractional": [["Ga", 0.0007, 0.4968, 0.5866], ["Ga", 0.1673, 0.8319, 0.5887], ["Ga", 0.0016, 0.9981, 0.5869], ["Ga", 0.1694, 0.3324, 0.5829], ["Ga", 0.3325, 0.6664, 0.5884], ["Ga", 0.3369, 0.165, 0.5893], ["Ga", 0.4907, 0.4932, 0.5859], ["Ga", 0.6673, 0.8296, 0.5881], ["Ga", 0.4988, 0.9985, 0.5883], ["Ga", 0.6638, 0.3334, 0.5868], ["Ga", 0.8347, 0.6635, 0.588], ["Ga", 0.8259, 0.1625, 0.5841], ["N", 0.1667, 0.6661, 0.5742], ["N", 0.3324, 0.9972, 0.5743], ["N", 0.1691, 0.163, 0.5736], ["N", 0.332, 0.5025, 0.5722], ["N", 0.5016, 0.8322, 0.5746], ["N", 0.4968, 0.3313, 0.5735], ["N", 0.6641, 0.6603, 0.575], ["N", 0.8335, 0.996, 0.5736], ["N", 0.661, 0.1658, 0.5728], ["N", 0.8339, 0.4986, 0.5737], ["N", 0.9997, 0.831, 0.5743], ["N", 0.9992, 0.3295, 0.5729], ["Ga", 0.1672, 0.6673, 0.5333], ["Ga", 0.3333, 0.9997, 0.5336], ["Ga", 0.1675, 0.1651, 0.5328], ["Ga", 0.3339, 0.5017, 0.532], ["Ga", 0.5002, 0.8335, 0.5336], ["Ga", 0.4991, 0.3324, 0.5329], ["Ga", 0.6667, 0.666, 0.5334], ["Ga", 0.8334, 0.9988, 0.5328], ["Ga", 0.6647, 0.1663, 0.5325], ["Ga", 0.8333, 0.5, 0.533], ["Ga", 0.0004, 0.8328, 0.5333], ["Ga", 0.9997, 0.3334, 0.5322], ["N", 0.0, 0.5, 0.5194], ["N", 0.1667, 0.8333, 0.5194], ["N", 0.0, 0.0, 0.5194], ["N", 0.1667, 0.3333, 0.5194], ["N", 0.3333, 0.6667, 0.5194], ["N", 0.3333, 0.1667, 0.5194], ["N", 0.5, 0.5, 0.5194], ["N", 0.6667, 0.8333, 0.5194], ["N", 0.5, 0.0, 0.5194], ["N", 0.6667, 0.3333, 0.5194], ["N", 0.8333, 0.6667, 0.5194], ["N", 0.8333, 0.1667, 0.5194], ["Ga", 0.0, 0.5, 0.4785], ["Ga", 0.1667, 0.8333, 0.4785], ["Ga", 0.0, 0.0, 0.4785], ["Ga", 0.1667, 0.3333, 0.4785], ["Ga", 0.3333, 0.6667, 0.4785], ["Ga", 0.3333, 0.1667, 0.4785], ["Ga", 0.5, 0.5, 0.4785], ["Ga", 0.6667, 0.8333, 0.4785], ["Ga", 0.5, 0.0, 0.4785], ["Ga", 0.6667, 0.3333, 0.4785], ["Ga", 0.8333, 0.6667, 0.4785], ["Ga", 0.8333, 0.1667, 0.4785], ["N", 0.1667, 0.6667, 0.4651], ["N", 0.3333, 1.0, 0.4651], ["N", 0.1667, 0.1667, 0.4651], ["N", 0.3333, 0.5, 0.4651], ["N", 0.5, 0.8333, 0.4651], ["N", 0.5, 0.3333, 0.4651], ["N", 0.6667, 0.6667, 0.4651], ["N", 0.8333, 1.0, 0.4651], ["N", 0.6667, 0.1667, 0.4651], ["N", 0.8333, 0.5, 0.4651], ["N", 0.0, 0.8333, 0.4651], ["N", 1.0, 0.3333, 0.4651], ["Ga", 0.1667, 0.6667, 0.4241], ["Ga", 0.3333, 1.0, 0.4241], ["Ga", 0.1667, 0.1667, 0.4241], ["Ga", 0.3333, 0.5, 0.4241], ["Ga", 0.5, 0.8333, 0.4241], ["Ga", 0.5, 0.3333, 0.4241], ["Ga", 0.6667, 0.6667, 0.4241], ["Ga", 0.8333, 1.0, 0.4241], ["Ga", 0.6667, 0.1667, 0.4241], ["Ga", 0.8333, 0.5, 0.4241], ["Ga", 0.0, 0.8333, 0.4241], ["Ga", 1.0, 0.3333, 0.4241], ["N", 0.0, 0.5, 0.4107], ["N", 0.1667, 0.8333, 0.4107], ["N", 0.0, 0.0, 0.4107], ["N", 0.1667, 0.3333, 0.4107], ["N", 0.3333, 0.6667, 0.4107], ["N", 0.3333, 0.1667, 0.4107], ["N", 0.5, 0.5, 0.4107], ["N", 0.6667, 0.8333, 0.4107], ["N", 0.5, 0.0, 0.4107], ["N", 0.6667, 0.3333, 0.4107], ["N", 0.8333, 0.6667, 0.4107], ["N", 0.8333, 0.1667, 0.4107], ["Ga", 0.0, 0.5, 0.3698], ["Ga", 0.1667, 0.8333, 0.3698], ["Ga", 0.0, 0.0, 0.3698], ["Ga", 0.1667, 0.3333, 0.3698], ["Ga", 0.3333, 0.6667, 0.3698], ["Ga", 0.3333, 0.1667, 0.3698], ["Ga", 0.5, 0.5, 0.3698], ["Ga", 0.6667, 0.8333, 0.3698], ["Ga", 0.5, 0.0, 0.3698], ["Ga", 0.6667, 0.3333, 0.3698], ["Ga", 0.8333, 0.6667, 0.3698], ["Ga", 0.8333, 0.1667, 0.3698], ["N", 0.1667, 0.6667, 0.3564], ["N", 0.3333, 1.0, 0.3564], ["N", 0.1667, 0.1667, 0.3564], ["N", 0.3333, 0.5, 0.3564], ["N", 0.5, 0.8333, 0.3564], ["N", 0.5, 0.3333, 0.3564], ["N", 0.6667, 0.6667, 0.3564], ["N", 0.8333, 1.0, 0.3564], ["N", 0.6667, 0.1667, 0.3564], ["N", 0.8333, 0.5, 0.3564], ["N", 0.0, 0.8333, 0.3564], ["N", 1.0, 0.3333, 0.3564], ["H", 0.3333, 1.0, 0.335], ["H", 0.1667, 0.1667, 0.335], ["H", 0.3333, 0.5, 0.335], ["H", 0.5, 0.8333, 0.335], ["H", 0.6667, 0.6667, 0.335], ["H", 0.6667, 0.1667, 0.335], ["H", 0.8333, 0.5, 0.335], ["H", 0.0, 0.8333, 0.335], ["H", 1.0, 0.3333, 0.335], ["Ga", 0.9954, 0.497, 0.9999], ["Ga", 0.1657, 0.8356, 0.9983], ["Ga", 0.0038, 0.0044, 0.9994], ["Ga", 0.1678, 0.3372, 0.0], ["Ga", 0.3374, 0.6697, 0.9982], ["Ga", 0.3332, 0.1666, 0.9982], ["Ga", 0.498, 0.4997, 0.0021], ["Ga", 0.6718, 0.8323, 0.0022], ["Ga", 0.5074, 0.0077, 0.9986], ["Ga", 0.6647, 0.3411, 0.0032], ["Ga", 0.8335, 0.6717, 0.0006], ["Ga", 0.8309, 0.1666, 0.0016], ["N", 0.1671, 0.6668, 0.0118], ["N", 0.3367, 0.0015, 0.0118], ["N", 0.1709, 0.1708, 0.0132], ["N", 0.3352, 0.5055, 0.0137], ["N", 0.5046, 0.8385, 0.0122], ["N", 0.4943, 0.3314, 0.0145], ["N", 0.6647, 0.6638, 0.0149], ["N", 0.8357, 0.0014, 0.0141], ["N", 0.6671, 0.1741, 0.0139], ["N", 0.8347, 0.5056, 0.0138], ["N", 0.0015, 0.8361, 0.0135], ["N", 0.999, 0.3333, 0.0136], ["Ga", 0.167, 0.6671, 0.0533], ["Ga", 0.3338, 0.0004, 0.0533], ["Ga", 0.1676, 0.1672, 0.0538], ["Ga", 0.3333, 0.5011, 0.0543], ["Ga", 0.5, 0.8339, 0.0537], ["Ga", 0.498, 0.3322, 0.0549], ["Ga", 0.6666, 0.666, 0.0552], ["Ga", 0.8345, 0.0003, 0.0546], ["Ga", 0.6663, 0.167, 0.0547], ["Ga", 0.8344, 0.5016, 0.0546], ["Ga", 0.0006, 0.8341, 0.054], ["Ga", 0.0003, 0.3336, 0.0543], ["N", 0.0, 0.5, 0.0677], ["N", 0.1667, 0.8333, 0.0677], ["N", 0.0, 0.0, 0.0677], ["N", 0.1667, 0.3333, 0.0677], ["N", 0.3333, 0.6667, 0.0677], ["N", 0.3333, 0.1667, 0.0677], ["N", 0.5, 0.5, 0.0677], ["N", 0.6667, 0.8333, 0.0677], ["N", 0.5, 0.0, 0.0677], ["N", 0.6667, 0.3333, 0.0677], ["N", 0.8333, 0.6667, 0.0677], ["N", 0.8333, 0.1667, 0.0677], ["Ga", 0.0, 0.5, 0.1087], ["Ga", 0.1667, 0.8333, 0.1087], ["Ga", 0.0, 0.0, 0.1087], ["Ga", 0.1667, 0.3333, 0.1087], ["Ga", 0.3333, 0.6667, 0.1087], ["Ga", 0.3333, 0.1667, 0.1087], ["Ga", 0.5, 0.5, 0.1087], ["Ga", 0.6667, 0.8333, 0.1087], ["Ga", 0.5, 0.0, 0.1087], ["Ga", 0.6667, 0.3333, 0.1087], ["Ga", 0.8333, 0.6667, 0.1087], ["Ga", 0.8333, 0.1667, 0.1087], ["N", 0.1667, 0.6667, 0.1221], ["N", 0.3333, 1.0, 0.1221], ["N", 0.1667, 0.1667, 0.1221], ["N", 0.3333, 0.5, 0.1221], ["N", 0.5, 0.8333, 0.1221], ["N", 0.5, 0.3333, 0.1221], ["N", 0.6667, 0.6667, 0.1221], ["N", 0.8333, 1.0, 0.1221], ["N", 0.6667, 0.1667, 0.1221], ["N", 0.8333, 0.5, 0.1221], ["N", 0.0, 0.8333, 0.1221], ["N", 1.0, 0.3333, 0.1221], ["Ga", 0.1667, 0.6667, 0.1631], ["Ga", 0.3333, 1.0, 0.1631], ["Ga", 0.1667, 0.1667, 0.1631], ["Ga", 0.3333, 0.5, 0.1631], ["Ga", 0.5, 0.8333, 0.1631], ["Ga", 0.5, 0.3333, 0.1631], ["Ga", 0.6667, 0.6667, 0.1631], ["Ga", 0.8333, 1.0, 0.1631], ["Ga", 0.6667, 0.1667, 0.1631], ["Ga", 0.8333, 0.5, 0.1631], ["Ga", 0.0, 0.8333, 0.1631], ["Ga", 1.0, 0.3333, 0.1631], ["N", 0.0, 0.5, 0.1764], ["N", 0.1667, 0.8333, 0.1764], ["N", 0.0, 0.0, 0.1764], ["N", 0.1667, 0.3333, 0.1764], ["N", 0.3333, 0.6667, 0.1764], ["N", 0.3333, 0.1667, 0.1764], ["N", 0.5, 0.5, 0.1764], ["N", 0.6667, 0.8333, 0.1764], ["N", 0.5, 0.0, 0.1764], ["N", 0.6667, 0.3333, 0.1764], ["N", 0.8333, 0.6667, 0.1764], ["N", 0.8333, 0.1667, 0.1764], ["Ga", 0.0, 0.5, 0.2174], ["Ga", 0.1667, 0.8333, 0.2174], ["Ga", 0.0, 0.0, 0.2174], ["Ga", 0.1667, 0.3333, 0.2174], ["Ga", 0.3333, 0.6667, 0.2174], ["Ga", 0.3333, 0.1667, 0.2174], ["Ga", 0.5, 0.5, 0.2174], ["Ga", 0.6667, 0.8333, 0.2174], ["Ga", 0.5, 0.0, 0.2174], ["Ga", 0.6667, 0.3333, 0.2174], ["Ga", 0.8333, 0.6667, 0.2174], ["Ga", 0.8333, 0.1667, 0.2174], ["N", 0.1667, 0.6667, 0.2308], ["N", 0.3333, 1.0, 0.2308], ["N", 0.1667, 0.1667, 0.2308], ["N", 0.3333, 0.5, 0.2308], ["N", 0.5, 0.8333, 0.2308], ["N", 0.5, 0.3333, 0.2308], ["N", 0.6667, 0.6667, 0.2308], ["N", 0.8333, 1.0, 0.2308], ["N", 0.6667, 0.1667, 0.2308], ["N", 0.8333, 0.5, 0.2308], ["N", 0.0, 0.8333, 0.2308], ["N", 1.0, 0.3333, 0.2308], ["H", 0.3333, 1.0, 0.2521], ["H", 0.1667, 0.1667, 0.2521], ["H", 0.3333, 0.5, 0.2521], ["H", 0.5, 0.8333, 0.2521], ["H", 0.6667, 0.6667, 0.2521], ["H", 0.6667, 0.1667, 0.2521], ["H", 0.8333, 0.5, 0.2521], ["H", 0.0, 0.8333, 0.2521], ["H", 1.0, 0.3333, 0.2521], ["Mg", 0.2821, 0.0792, 0.8791], ["O", 0.854, 0.3672, 0.8238], ["O", 0.7047, 0.0802, 0.8191], ["Mg", 0.3343, 0.8244, 0.6502], ["Mg", 0.3768, 0.607, 0.7423], ["B", 0.7715, 0.3747, 0.6886], ["O", 0.184, 0.0216, 0.6845], ["O", 0.7078, 0.2279, 0.928], ["O", 0.0221, 0.1767, 0.702], ["O", 0.6914, 0.0066, 0.9244], ["O", 0.6519, 0.3805, 0.9648], ["O", 0.443, 0.4707, 0.6248], ["Mg", 0.8257, 0.9698, 0.8406], ["Mg", 0.2596, 0.3787, 0.704], ["O", 0.7876, 0.5314, 0.9065], ["Mg", 0.3433, 0.9889, 0.8092], ["Mg", 0.4757, 0.5889, 0.8143], ["O", 0.8127, 0.1488, 0.9638], ["Mg", 0.3744, 0.3651, 0.7705], ["O", 0.0073, 0.6693, 0.7285], ["O", 0.8445, 0.668, 0.6274], ["Mg", 0.5851, 0.8914, 0.8024], ["Mg", 0.7302, 0.6658, 0.8411], ["O", 0.2928, 0.8041, 0.8642], ["Mg", 0.1602, 0.6396, 0.7112], ["Mg", 0.1631, 0.9949, 0.9416], ["O", 0.293, 0.4344, 0.6636], ["O", 0.3485, 0.6894, 0.9593], ["O", 0.6555, 0.5197, 0.7104], ["Mg", 0.035, 0.8641, 0.8158], ["O", 0.6858, 0.8147, 0.9633], ["O", 0.5508, 0.3921, 0.9224], ["O", 0.5263, 0.8376, 0.6718], ["O", 0.1826, 0.3608, 0.9626], ["O", 0.3311, 0.7543, 0.733], ["Mg", 0.6601, 0.3973, 0.7394], ["B", 0.1889, 0.8348, 0.8609], ["O", 0.1621, 0.8349, 0.96], ["O", 0.5489, 0.0311, 0.9597], ["O", 0.1821, 0.3309, 0.6223], ["O", 0.1148, 0.5075, 0.8487], ["O", 0.406, 0.8673, 0.7949], ["Mg", 0.9958, 0.7981, 0.756], ["Mg", 0.6839, 0.5061, 0.6468], ["Mg", 0.224, 0.0796, 0.7562], ["O", 0.9633, 0.2065, 0.9171], ["Mg", 0.7926, 0.1427, 0.8934], ["B", 0.569, 0.4208, 0.9513], ["O", 0.5026, 0.9971, 0.6269], ["O", 0.4832, 0.753, 0.9057], ["Mg", 0.3991, 0.4246, 0.8734], ["Mg", 0.9596, 0.2975, 0.8404], ["O", 0.6289, 0.0604, 0.8662], ["Mg", 0.7368, 0.5175, 0.7951], ["O", 0.6034, 0.6068, 0.6707], ["O", 0.8029, 0.3836, 0.7162], ["O", 0.0854, 0.5752, 0.7819], ["O", 0.067, 0.7561, 0.8758], ["O", 0.9671, 0.2448, 0.7735], ["Mg", 0.8476, 0.833, 0.6444], ["Mg", 0.7019, 0.8589, 0.6907], ["O", 0.0143, 0.9836, 0.7471], ["O", 0.1641, 0.6599, 0.6711], ["Mg", 0.09, 0.1952, 0.8919], ["O", 0.8159, 0.1579, 0.6222], ["Mg", 0.9912, 0.5575, 0.8185], ["O", 0.2456, 0.2666, 0.7402], ["O", 0.5823, 0.4837, 0.8226], ["O", 0.6826, 0.2541, 0.6746], ["Mg", 0.5336, 0.844, 0.9435], ["B", 0.2106, 0.4683, 0.8401], ["O", 0.3263, 0.196, 0.795], ["Mg", 0.4927, 0.67, 0.6483], ["O", 0.8157, 0.8272, 0.8668], ["O", 0.2028, 0.9411, 0.843], ["Mg", 0.9538, 0.8364, 0.8928], ["O", 0.0081, 0.0064, 0.6271], ["O", 0.6773, 0.8254, 0.627], ["O", 0.1542, 0.4631, 0.7278], ["O", 0.2795, 0.3808, 0.9062], ["O", 0.9812, 0.4891, 0.9611], ["Mg", 0.4956, 0.1514, 0.9346], ["O", 0.7644, 0.3869, 0.7708], ["Mg", 0.6568, 0.7579, 0.8931], ["B", 0.6989, 0.1127, 0.944], ["B", 0.6606, 0.8617, 0.7493], ["O", 0.998, 0.4864, 0.625], ["Mg", 0.0628, 0.2622, 0.7387], ["B", 0.6585, 0.6306, 0.7594], ["O", 0.8067, 0.8144, 0.9231], ["O", 0.826, 0.0522, 0.6722], ["O", 0.6411, 0.9065, 0.7245], ["Mg", 0.0132, 0.6499, 0.6455], ["Mg", 0.3069, 0.318, 0.9425], ["O", 0.5987, 0.7127, 0.7526], ["O", 0.7235, 0.9445, 0.7714], ["O", 0.114, 0.0305, 0.9025], ["O", 0.9775, 0.2984, 0.6662], ["Mg", 0.4659, 0.8985, 0.7074], ["O", 0.16, 0.8889, 0.7822], ["Mg", 0.2495, 0.7684, 0.7702], ["O", 0.8095, 0.6817, 0.9625], ["O", 0.8923, 0.6659, 0.8193], ["O", 0.637, 0.7725, 0.8235], ["O", 0.0135, 0.0106, 0.9617], ["Mg", 0.5085, 0.1587, 0.6474], ["O", 0.8678, 0.8243, 0.6867], ["O", 0.3464, 0.1581, 0.6275], ["Mg", 0.1806, 0.0062, 0.6436], ["O", 0.3188, 0.2397, 0.8553], ["O", 0.3882, 0.0333, 0.9045], ["Mg", 0.4607, 0.9185, 0.8872], ["Mg", 0.1585, 0.6675, 0.9483], ["B", 0.564, 0.5525, 0.6978], ["O", 0.9323, 0.1472, 0.8636], ["O", 0.3391, 0.1673, 0.9582], ["Mg", 0.8272, 0.3249, 0.6421], ["B", 0.3106, 0.4054, 0.6368], ["Mg", 0.0454, 0.37, 0.9392], ["Mg", 0.3298, 0.5749, 0.9211], ["O", 0.8354, 0.5014, 0.6718], ["B", 0.9345, 0.1788, 0.6819], ["O", 0.1645, 0.8317, 0.6277], ["Mg", 0.9902, 0.1733, 0.6357], ["B", 0.6196, 0.0967, 0.8389], ["B", 0.7711, 0.7678, 0.9501], ["O", 0.4907, 0.4718, 0.9626], ["Mg", 0.662, 0.9878, 0.6438], ["O", 0.33, 0.6592, 0.6269], ["O", 0.1478, 0.3489, 0.8229], ["Mg", 0.81, 0.4302, 0.9379], ["O", 0.5219, 0.133, 0.8303], ["O", 0.5747, 0.4877, 0.7639], ["Mg", 0.8579, 0.6459, 0.702], ["O", 0.9913, 0.0166, 0.8139], ["O", 0.4473, 0.5373, 0.7106], ["O", 0.383, 0.9914, 0.6801], ["Mg", 0.9241, 0.0397, 0.7772], ["O", 0.7962, 0.6836, 0.764], ["B", 0.6558, 0.4977, 0.9031], ["Mg", 0.153, 0.4995, 0.6504], ["Mg", 0.7935, 0.2486, 0.7913], ["Mg", 0.1434, 0.6256, 0.8808], ["Mg", 0.4722, 0.2806, 0.8269], ["Mg", 0.1783, 0.1823, 0.8232], ["Mg", 0.946, 0.4858, 0.7492], ["B", 0.2953, 0.0173, 0.6977], ["O", 0.6001, 0.5518, 0.8845], ["Mg", 0.141, 0.4335, 0.7846], ["O", 0.6608, 0.3399, 0.6252], ["O", 0.3448, 0.5195, 0.7811], ["O", 0.346, 0.5297, 0.8474], ["O", 0.1453, 0.5534, 0.9162], ["Mg", 0.8789, 0.0357, 0.94], ["O", 0.3186, 0.035, 0.7255], ["Mg", 0.0207, 0.9946, 0.7059]]}, "definitions": "The barrier for holes is the channel's valence edge less the insulator's, and that for electrons is the insulator's conduction edge less the channel's. By our own rule, the glass's valence edge passes over one filled level for every 20 anions, which in oxides usually puts it 0.2 to 0.7 eV under the highest, and with nitrogen can put it further. Its conduction edge passes over up to as many empty levels that are spread over fewer than ten atoms.", "run_times": ["r²SCAN and HSE06 on the channel's crystal (4 atoms): 11 s on 16 vCPUs (Intel Xeon).", "melt, quench and vibrations of the glass with PET-MAD, 6 runs (126 atoms): 6,034 to 6,308 s each on 4 vCPUs (AMD EPYC).", "r²SCAN relaxation of the glass in the DFT code, 6 runs (126 atoms): 166 to 426 s each on 16 vCPUs (AMD EPYC).", "levels of the glass in the DFT code, once with HSE06 and twice with dielectric-dependent PBE0, 6 runs (126 atoms): 263 to 606 s each on 16 vCPUs (AMD EPYC, Intel Xeon).", "melt and quench of the insulator on the channel with PET-MAD, 10 runs (324 atoms): 1,649 to 8,373 s each on 16 vCPUs (AMD EPYC).", "r²SCAN relaxation of the stack in the DFT code, 10 runs (414 atoms): 363 to 1,148 s each on 16 vCPUs (AMD EPYC, Intel Xeon)."]}